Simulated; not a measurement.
{"formula": "NaAlSeS", "space_group": "I2_12_12_1", "property": "effective masses", "method": {"name": "r²SCAN without spin–orbit coupling or phonons, as the bare bands' conductivity masses, averaged over each edge's carriers at 300 K", "program": "The DFT code and BoltzTraP2 26.3.1", "known_error": "In our tests against HSE06 with spin–orbit coupling, r²SCAN's mean masses were 8% off for the electrons of 12 semiconductors and 13% off for the holes of nine, which were mostly too light."}, "notes": ["A carrier's mass is the harmonic mean over directions.", "The distance to the next band is the least at one k-point, among the states within 0.1 eV of the edge.", "Coordinates of k are in the reciprocal axes of the conventional cell.", "The remaining notes are on the crystal's structure and ground state.", "The gap in r²SCAN is typically 20 to 30% too narrow, by our tests."], "caution": "The crystal's structure or ground state is in some doubt; see the notes after the results.", "structure": {"cell": {"a": 6.351, "b": 6.513, "c": 9.37}, "sites": [["Na", "4c", 0, 0.25, 0.1026], ["Al", "4c", 0, 0.25, 0.6189], ["Se", "4a", 0.695, 0, 0.25], ["S", "4b", 0.25, 0.928, 0]], "relaxed_in": "r²SCAN", "starting_structure": "a calculated one from the Open Quantum Materials Database"}, "values": {"electron_mass_mₑ": 0.28, "electron_masses_by_direction_mₑ": {"along c": 0.27, "along a": 0.28, "along b": 0.31}, "electron_density_of_states_mass_mₑ": 0.28, "effective_density_of_conduction_states_at_300_K_per_cm3": 3.7e+18, "conduction_bottom_at": "Γ", "distance_to_the_next_conduction_band_eV": 0.46, "hole_mass_mₑ": 1.7, "hole_masses_by_direction_mₑ": {"along c": 1.1, "along a": 1.8, "along b": 3.5}, "hole_density_of_states_mass_mₑ": 3.4, "effective_density_of_valence_states_at_300_K_per_cm3": 1.6e+20, "valence_top_at": "near k = (0, 0.2, 1)", "distance_to_the_next_valence_band_eV": 0.17}, "ground_state": {"method": "r²SCAN", "program": "dft", "energy_above_hull_meV_per_atom": 7, "magnetic_order": "none"}, "notes_on_the_results": {"notes": ["The valence band comes within 0.02 eV of its top at Γ too.", "The remaining notes are on the crystal's structure and ground state.", "The crystal lies 7 meV per atom above another structure of this formula, one from our own calculations in space group Pnma."]}, "run_times": {"this_property": ["r²SCAN single point with band energies, 3 runs (8 atoms, 48 k-points): from 6 s (bands at 1 k-point) to 13 s (bands at 67 k-points) on 4 vCPUs (Intel Xeon), summing to 30 s.", "r²SCAN single point with band energies, 4 runs (8 atoms, 48 k-points): from 8 s to 18 s (both of those: bands at 320 k-points) on 16 vCPUs (Intel Xeon), summing to 51 s.", "BoltzTraP2, band interpolation and Boltzmann transport (8 atoms, 5 bands, 642 irreducible k-points): 33 s on 4 vCPUs (AMD EPYC).", "Together these used 18 vCPU-minutes."]}}